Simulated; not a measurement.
{"formula": "C14H18CuMo4N10O13", "space_group": "P-1", "property": "magnetic ordering temperature, exchange couplings and magnons", "method": {"name": "r²SCAN+rVV10 fit to collinear orders' energies, with a classical Monte Carlo", "program": "The DFT code and UppASD 6.0.2", "known_error": "Our tests had too few crystals with such spins to give its error."}, "notes": ["These values belong to the calculated collinear order, which may well not be the real one, and another order would have others.", "The couplings are from the energies of collinear orders, with the relaxed crystal held. 12 runs were made, in cells of up to 120 atoms. The k-meshes have 8 to 12 points.", "This fit gave KCuF₃ five times its measured temperature, so with spins on Cu its temperatures may be far too high.", "The model leaves out anisotropy, which can hold a collinear order against a small gain.", "The Curie–Weiss temperature is much rougher than an ordering temperature, and can have the wrong sign where couplings compete.", "A coupling's neighbours are the number of such pairs that an atom of its first site has, on average.", "With the same couplings, quantum spins S would have mean-field and Curie–Weiss temperatures (S + 1)/S times as large as these classical ones.", "The remaining notes are on the crystal's structure and ground state.", "r²SCAN binds monovalent Cu in oxides too weakly against divalent Cu and the metal, by about 0.1 eV for each Cu atom in our test against measurement. So it makes Cu₂O unstable against CuO and Cu, though the real one is stable.", "Without a U, the gap in r²SCAN+rVV10 of a compound with moments on an open d shell can be several times too narrow.", "r²SCAN+rVV10 can choose the wrong magnetic order, or give one to a crystal that really has none."], "caution": "Some of these results are doubtful; see the notes after them.", "values": {"curie_temperature_K": null, "mean_field_temperature_K": null, "curie_weiss_temperature_K": -0.2, "model_keeps_the_order": false, "magnon_bandwidth_meV": null, "mean_spins_with_what_they_induce_μB": {"Cu": 1.0}, "chief_couplings": [{"pair": "Cu–Cu", "distance_Å": 7.65, "neighbours": 2, "J_meV": 0.0}, {"pair": "Cu–Cu", "distance_Å": 8.14, "neighbours": 2, "J_meV": -0.02}]}, "structure": {"cell": {"a": 7.653, "b": 8.137, "c": 10.301, "alpha": 72.91, "beta": 87.89, "gamma": 79.97}, "sites": [["Cu", "1a", 0, 0, 0], ["Mo", "2i", 0.1619, 0.388, 0.8981], ["Mo", "2i", 0.4124, 0.6521, 0.0719], ["C", "2i", 0.1338, 0.9576, 0.2781], ["C", "2i", 0.1451, 0.3032, 0.5282], ["C", "2i", 0.2321, 0.118, 0.5606], ["C", "2i", 0.2408, 0.1966, 0.2423], ["C", "2i", 0.2561, 0.0065, 0.4801], ["C", "2i", 0.3429, 0.8433, 0.5606], ["C", "2i", 0.3976, 0.6812, 0.5211], ["O", "1c", 0, 0.5, 0], ["O", "2i", 0.0566, 0.2188, 0.88], ["O", "2i", 0.1273, 0.5415, 0.7447], ["O", "2i", 0.2853, 0.8401, 0.9744], ["O", "2i", 0.3086, 0.5818, 0.2231], ["O", "2i", 0.3538, 0.4816, 0.9861], ["O", "2i", 0.3973, 0.2633, 0.8714], ["N", "2i", 0.1175, 0.0415, 0.1484], ["N", "2i", 0.1868, 0.1903, 0.1254], ["N", "2i", 0.2106, 0.0519, 0.3415], ["N", "2i", 0.3047, 0.0186, 0.6817], ["N", "2i", 0.371, 0.8523, 0.6847], ["H", "2i", 0.0273, 0.3257, 0.4643], ["H", "2i", 0.0962, 0.8328, 0.326], ["H", "2i", 0.1084, 0.3413, 0.6198], ["H", "2i", 0.2318, 0.3907, 0.4696], ["H", "2i", 0.2834, 0.6201, 0.5144], ["H", "2i", 0.3001, 0.2996, 0.2589], ["H", "2i", 0.3062, 0.0524, 0.769], ["H", "2i", 0.4616, 0.707, 0.4221], ["H", "2i", 0.4879, 0.5874, 0.5977]], "relaxed_in": "r²SCAN+rVV10", "starting_structure": "a measured one from the Crystallography Open Database"}, "ground_state": {"method": "r²SCAN+rVV10", "program": "dft", "energy_above_hull_meV_per_atom": 195, "magnetic_order": "ferromagnetic", "kind_of_order_is_decided_in_this_method": false}, "notes_on_the_results": {"notes": ["They are fitted to E = −Σ J e·e over pairs of unit vectors, so a positive J favours parallel spins. There are 3 couplings, out to 10.3 Å, which take in those of longer bonds. Of the couplings, 1 is too small to tell from none, and taken as none. The fit misses the energies by 0.00 meV per spin, where those energies span 0.05 meV per spin.", "All of one atom's couplings add up to: Cu −0.05 meV.", "Cooled in UppASD, the model ends in a spiral or canted state, 0.05 meV per spin below this order. In that state the Cu–Cu pairs at 7.65 Å that are parallel in this order have a mean cosine of −1.00, and the Cu–Cu pairs at 8.14 Å that are parallel in this order have a mean cosine of −1.00.", "In a classical Monte Carlo (UppASD) the cooled state orders at 0.05 K, against 0.20 K in mean field. Since that state isn't the collinear order that was calculated, neither of its temperatures is given as a value. In one direction its order has next to no stiffness, since its layers or chains are hardly coupled or since couplings cancel, and a lone layer or chain of such spins never quite orders. So the Monte Carlo's figure is only an estimate: the temperature at which the order spreads across the finite sample that was simulated, or across one of its layers. Whether and where the real crystal orders would depend on its anisotropy and on quantum fluctuations, which are left out.", "The remaining notes are on the crystal's structure and ground state.", "The magnetic order is undecided, since the lowest states are too close to rank with confidence. The spins lie 7.7 Å or more apart and hardly couple, so they would be paramagnetic at all but the lowest temperatures.", "The gap depends on the order: in r²SCAN+rVV10 and on the same k-points, another state, with opposed spins and no net moment, has a gap that is 0.06 eV wider."]}, "run_times": {"this_property": ["r²SCAN+rVV10 single point, 12 runs (120 atoms, spin-polarised): from 24 s to 80 s (both of those: 12 k-points) on 16 vCPUs, summing to 10 min.", "UppASD, classical Heisenberg Monte Carlo temperature scan with the model's ground state (1 spin and 2 couplings per cell, supercells of some thousands of spins): 52 s on 16 vCPUs (AMD EPYC).", "Together these used 2.9 vCPU-hours."]}}